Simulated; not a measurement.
{"formula": "AgZn3InS5", "space_group": "P1", "property": "surface energy and band edges", "of": {"face": "(0 1 0)", "terminations": ["ZnS, with ZnS at 0.31 Å and AgS at 1.17 Å beneath it as cut", "Zn, with S at 0.11 Å and ZnS at 0.43 Å beneath it as cut"]}, "method": {"name": "r²SCAN on a slab", "program": "dft"}, "notes": ["The cut breaks 6.0 Zn–S (2.33 to 2.40 Å) and 3.0 Ag–S (2.53 to 2.56 Å) bonds per nm², for the two new faces together.", "The slab's two sides differ, so its energy and stress are their means, and any pair of numbers is in the order of the terminations.", "The slab is bare and stoichiometric. A learned potential (PET-OMat) chose its cut.", "The remaining notes are on the crystal's structure and ground state.", "r²SCAN puts Cu's and Ag's filled d levels too high, so such a compound's gap is typically 0.6 to 1.1 eV too narrow, and can close."], "caution": "Some of these results are doubtful; see the notes after them.", "values": {"mean_surface_energy_J_per_m2": null, "ionisation_energy_eV": null, "electron_affinity_eV": null}, "structure": {"cell": {"a": 6.433, "b": 6.788, "c": 10.397, "alpha": 70.84, "beta": 89.95, "gamma": 89.91}, "sites": [["Ag", "1a", 0, 0, 0], ["Ag", "1a", 0.498, 0.5224, 0.6046], ["Zn", "1a", 0.0013, 0.1942, 0.5921], ["Zn", "1a", 0.4951, 0.9396, 0.7926], ["Zn", "1a", 0.4966, 0.3366, 0.0077], ["Zn", "1a", 0.496, 0.1272, 0.4069], ["Zn", "1a", 0.9893, 0.3921, 0.2111], ["Zn", "1a", 0.9945, 0.8012, 0.4052], ["In", "1a", 0.4966, 0.7371, 0.1987], ["In", "1a", 0.9962, 0.603, 0.803], ["S", "1a", 0.3585, 0.8151, 0.3969], ["S", "1a", 0.3602, 0.1768, 0.5982], ["S", "1a", 0.3605, 0.3867, 0.2072], ["S", "1a", 0.3802, 0.6019, 0.8181], ["S", "1a", 0.3932, 0.0177, 0.9891], ["S", "1a", 0.8579, 0.9498, 0.785], ["S", "1a", 0.8591, 0.3456, 0.0143], ["S", "1a", 0.8622, 0.1266, 0.4004], ["S", "1a", 0.8807, 0.7168, 0.2165], ["S", "1a", 0.8926, 0.5239, 0.596]], "relaxed_in": "r²SCAN", "starting_structure": "a calculated one from the Materials Project", "slab": {"atoms": 60, "thickness_A": 19.2, "surface_cell": {"a": 6.43, "b": 10.4, "gamma": 90.0}}}, "ground_state": {"method": "r²SCAN", "program": "dft", "energy_above_hull_meV_per_atom": 15, "magnetic_order": "none"}, "notes_on_the_results": {"notes": ["As cut, the slab has an electric field inside, from a polar cut or from charge that passes between its sides, and it wasn't relaxed. Another termination of this face needn't have one. Such a field tilts a slab's levels, and makes its energy depend on its thickness. So its figures are unreliable, and none is given as a value."], "on_the_method": {"known_error": "None applies, since it gives no value."}}, "run_times": {"this_property": ["The learned potential PET-OMat, first guess at the structure, which DFT may not use (20 atoms): 9 s on 4 vCPUs (Intel Xeon).", "The learned potential PET-OMat, screening and relaxations of candidate slabs, 6 runs (at most 128 atoms): from 60 s (1 face) to 9.8 min (19 faces) on 16 vCPUs, summing to 18 min.", "r²SCAN single point, 27 runs: from 15 s (20 atoms, 36 k-points) to 9.8 min (100 atoms, 36 k-points, cell with vacuum) on 16 vCPUs (AMD EPYC), summing to 66 min.", "r²SCAN single point, 2 runs (20 atoms, 32 k-points): 22 to 39 s each on 4 vCPUs (Intel Xeon 6975P-C).", "r²SCAN single point, 2 runs (180 atoms, 18 k-points, cell with vacuum): 8.4 to 10 min each on 32 vCPUs (AMD EPYC).", "r²SCAN relaxation in a fixed cell, 2 runs (3 k-points, cell with vacuum, 5 steps): 61 s (80 atoms) and 98 s (120 atoms) on 16 vCPUs (AMD EPYC).", "r²SCAN single point with band energies (120 atoms, 8 k-points, bands at 11 k-points, cell with vacuum): 5.3 min on 16 vCPUs (AMD EPYC).", "r²SCAN single point with band energies, 2 runs (20 atoms, bands at 1 k-point): 22 s (18 k-points) and 26 s (24 k-points) on 4 vCPUs (AMD EPYC).", "HSE06 single point (20 atoms, 24 k-points): 32 s on 32 vCPUs (Intel Xeon).", "HSE06 single point (80 atoms, 2 k-points, cell with vacuum): 33 min on 16 vCPUs (AMD EPYC).", "Together these used 44 vCPU-hours.", "These runs were for 11 cuts of its faces together."]}}